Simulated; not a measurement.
{"formula": "FrTl3Br4", "space_group": "Cmmm", "property": "refractive index and optical absorption", "method": {"name": "r²SCAN+rVV10 by independent particles, moved to HSE06's gap, without excitons, local fields, phonons or spin–orbit coupling", "program": "dft", "known_error": "In our tests on 54 crystals with direct gaps over 1.2 eV, it missed the refractive index measured below the gap by 3% on average, while Abbe numbers were about a quarter too high, and absorption near the edge was often only half the measured."}, "notes": ["If p, d or f levels of Tl form a band edge, spin–orbit coupling mixes them, which can shrink the spread between polarisations.", "The onsets share the error of HSE06's gap. In our tests on ten halides of Tl or Pb, HSE06 without spin–orbit coupling missed the measured gap by 0.3 eV on average, either way.", "In our tests on five halides of Tl or Pb, HSE06's gap with the coupling was 0.4 to 1.0 eV narrower than the measured one.", "Coordinates of k are in the reciprocal axes of the conventional cell.", "The remaining notes are on the crystal's structure and ground state.", "Nearly all the compounds of Fr from which the hull is built are copies of like elements' compounds, so a missing competing phase is likelier than usual.", "Without spin–orbit coupling, the gap in r²SCAN+rVV10 of a halide of Tl or Pb is typically about 10% too narrow.", "With spin–orbit coupling a gap in r²SCAN+rVV10 is usually too narrow, so it needn't be nearer the real one than the gap without."], "caution": "Some of these results are doubtful; see the notes after them.", "structure": {"cell": {"a": 9.648, "b": 13.595, "c": 4.791}, "sites": [["Fr", "2a", 0, 0, 0], ["Tl", "2b", 0.5, 0, 0], ["Tl", "4f", 0.25, 0.25, 0.5], ["Br", "4h", 0.2702, 0, 0.5], ["Br", "4i", 0, 0.2594, 0]], "relaxed_in": "r²SCAN+rVV10", "starting_structure": "a guess, made by putting other elements into another crystal's structure, with its cell estimated from like compounds, by learned potentials and a fit to DFT's volumes"}, "values": {"refractive_index_at_long_wavelengths": 2.02, "electronic_permittivity": 4.1, "refractive_index_at_589_nm": 2.11, "birefringence_at_long_wavelengths": 0.005, "birefringence_at_589_nm": 0.006, "abbe_number": 16, "onset_of_direct_absorption_at_1_per_μm_eV": 3.47, "onset_above_band_gap_eV": 0.1, "onset_of_direct_absorption_at_10_per_μm_eV": 4.07, "direct_absorption_at_589_nm_per_μm": 0, "efficiency_of_an_ideal_solar_cell_0.5_μm_thick_by_direct_absorption_percent": 1.3}, "ground_state": {"method": "r²SCAN+rVV10", "program": "dft", "energy_above_hull_meV_per_atom": 59, "magnetic_order": "none"}, "notes_on_the_results": {"notes": ["Every transition is moved up by 0.46 eV, which makes the least direct gap 3.39 eV, as in HSE06. The band gap in HSE06 is 3.36 eV, and without phonons nothing is absorbed between the two.", "The transition across r²SCAN+rVV10's least direct gap, at the zone-boundary point k = (0, 1, 0.5), is allowed: its Kane energy 2|p|²/m is 1.40 eV, as a mean over polarisations (0.00 along a, 0.00 along b and 4.2 along c).", "Some polarisation reaches 1 per μm at 3.43 eV, and at 3.81 eV all of them do, a spread of 0.39 eV. By axis, it is first reached at 3.44 eV along a, 3.81 eV along b and 3.43 eV along c.", "Up to 10 eV, the mean ε₂, smoothed by 0.1 eV, has peaks of 7.1 at 5.4 eV, 6.8 at 6.2 eV and 5.0 at 7.3 eV.", "Spin–orbit coupling, which is left out, narrows the least direct gap by 0.35 eV, and may move the onsets by as much. A solar cell's efficiency could be far from this one."]}, "run_times": {"this_property": ["HSE06 single point with band energies (8 atoms, 45 k-points, bands at 6 k-points): 15 s on 16 vCPUs (Intel Xeon).", "r²SCAN+rVV10 single point with independent-particle optics, 2 runs (8 atoms, 54 k-points): 15 s (1 k-point for the optics, 21 empty bands) and 65 s (53 empty bands, k·p interpolation between the k-points) on 4 vCPUs (AMD EPYC).", "Together these used 9.3 vCPU-minutes."]}}